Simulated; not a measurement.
{"formula": "Sr2Mn(BO3)2", "space_group": "R-3m", "property": "magnetocrystalline anisotropy and orbital moments", "method": {"name": "r²SCAN with spin–orbit coupling, in the projected form, by second variation", "program": "dft", "known_error": "On insulators with first-row d³ or high-spin d⁵ ions in our tests, it missed the measured anisotropy by up to 0.35 meV per magnetic atom. On eight of those in the DFT code, second variation missed by up to 0.13 meV, which was half of that crystal's measured value, and gave the wrong sign for one with a tiny anisotropy. r²SCAN has no unique form for spins that can tilt. On 60 random magnets with small cells, in the DFT code but with older PAW data and coarser k-meshes, the spin–orbit part in its multicollinear form, which we trust less, differed from the projected form's by a median of 21%, and had the other sign for 6. In the projected form, second variation came within 10% of self-consistent runs for 56 of the 58 of those that had both."}, "notes": ["These values belong to the calculated collinear order, which may well not be the real one, and another order would have others.", "Spin–orbit coupling is added to the collinear state by second variation. In r²SCAN the spin moments within atomic spheres are Mn ±4.22 μB. This calculation leaves out the U, so its moments and gap differ from the ground state's. Without spin–orbit coupling, and on a rough k-mesh, the gap is about 2.8 eV.", "The anisotropy is for 0 K, and includes the dipolar energy. We haven't tested the orbital moments against measurements.", "The remaining notes are on the crystal's structure and ground state.", "In our tests on oxides of divalent Mn or Ni, the gap in r²SCAN with a U was mostly too narrow, by up to 1.8 eV.", "r²SCAN+U can choose the wrong magnetic order, or give one to a crystal that really has none."], "caution": "The crystal's structure or ground state is in some doubt; see the notes after the results.", "structure": {"cell": {"a": 5.233, "c": 16.547}, "sites": [["Sr", "6c", 0, 0, 0.2174], ["Mn", "3a", 0, 0, 0], ["B", "6c", 0, 0, 0.4179], ["O", "18h", 0.1521, 0.8479, 0.5816]], "relaxed_in": "r²SCAN+U (U = 1.7 eV on Mn)", "starting_structure": "a calculated one from the Open Quantum Materials Database"}, "values": {"anisotropy_constant_MJ_per_m3": 0.022, "anisotropy_energy_meV_per_magnetic_atom": 0.018, "easy_axis": "[1 2 −3]", "hard_axis": "[0.50 1 0.05]", "direction_is_clear_of_the_known_error": false, "orbital_moments_μB": {"spins along [1 2 −3]": {"Mn": 0.002}, "spins along a": {"Mn": 0.002}}}, "ground_state": {"method": "r²SCAN+U", "program": "dft", "energy_above_hull_meV_per_atom": 24, "magnetic_order": "antiferromagnetic"}, "notes_on_the_results": {"notes": ["In the calculated order, spins are opposed in 2/3 of the Mn–Mn pairs at 5.23 Å and in 2/3 at 6.29 Å. The real crystal's pattern can be another.", "The easiest direction comes out as [1 2 −3]. Spins along a cost 0.0182 meV per magnetic atom more, and along [0.50 1 0.05], the hardest, 0.0611. The barrier between the first two is K = 0.0223 MJ/m³. K is less than semilocal functionals usually miss by in an insulator, so which direction is easier isn't settled. The order has less symmetry than the crystal, and this is for the domain whose spins are reversed by the shortest step along [110] and kept by that along a.", "In meV per magnetic atom, the energy along a less that along [1 2 −3] is made of +0.0239 from spin–orbit coupling in second variation and −0.0056 from the dipolar fields between the atoms (without a sample's shape). Half the change in each element's spin–orbit energy is Sr +0.0038, Mn +0.0195, B +0.0002, O +0.0006. That splits what two elements cause together equally between them, and would add up to the first part if second order were exact.", "Orbital moments are means over a site's atoms, projected on orthogonalised (Löwdin) atomic orbitals, in second variation, and positive where parallel to the atom's spin.", "The dipolar part is summed over the spin density of the run without spin–orbit coupling. It leaves out each atom's field on itself, taking an atom to be all the points that lie nearest to it. With touching spheres as the atoms, it would be −0.0140 meV per magnetic atom, in place of −0.0056.", "In its projected form, r²SCAN sees the spin density only along the direction that is being tested, so a tilt of the spins away from that direction has no exchange field.", "The finest k-mesh has 288 points, with a smearing of 0.05 eV. The directions are compared by their free energies at that smearing. The PAW data and the cutoff, of 594 eV, are the defaults of the DFT code.", "The remaining notes are on the crystal's structure and ground state.", "The crystal lies 24 meV per atom above another structure of this formula, one from OQMD in space group C2/m."]}, "run_times": {"this_property": ["r²SCAN single point (22 atoms, 36 k-points, spin-polarised): 24 s on 4 vCPUs (Intel Xeon).", "NumPy and SciPy, dipolar sum over the spin density: 20 s on 4 vCPUs (Intel Xeon).", "r²SCAN single point with force-theorem magnetic anisotropy, continued from the converged state, 2 runs (22 atoms, 36 k-points, spin-polarised): 71 s and 3.6 min (288-point k-mesh for the non-self-consistent bands) on 4 vCPUs (Intel Xeon).", "Together these used 22 vCPU-minutes."]}}